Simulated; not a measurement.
{"formula": "BaSr2Al9", "space_group": "R-3m", "property": "relaxed structure and formation energy", "method": {"name": "r²SCAN", "program": "dft", "known_error": "On alloys and other crystals with few anions or none in our tests, it missed measured formation enthalpies by 0.05 eV per atom and volumes by 1.5% on average. Its competing phases and elements may have used any of our builds. Put on one zero, their energies agreed within 0.13 meV per atom in nine of ten, but about one magnetic run in fifty ended in another state."}, "notes": ["A learned potential took the relaxation's first steps, and DFT finished it. No distortion of lower symmetry was looked for, except any that an order of spins or orbitals brings, so the crystal may be unstable against one.", "The hull is built from a list of measured and predicted phases of these elements, in the same method. Most of those were relaxed by a learned potential and then loosely by DFT, which in a few left the potential's cell as it was.", "The states at the Fermi level are averaged over about 0.1 eV.", "A label such as Al1 counts that element's sites, in the structure's order.", "The formation energy is relative to bcc Ba, fcc Sr (ferromagnetic in r²SCAN, unlike the real metal; the moments lower that metal by about 8 meV per Sr atom) and fcc Al.", "Our list of phases has no other structure of this formula, so none was compared."], "values": {"formation_energy_eV_per_atom": -0.232, "energy_above_hull_meV_per_atom": 52, "cohesive_energy_eV_per_atom": 3.39, "band_gap_eV": 0.0, "states_at_fermi_level_per_eV_per_atom": 0.46, "unenhanced_sommerfeld_coefficient_mJ_per_K2_per_mol_of_atoms": 1.08, "density_g_per_cm3": 3.41, "volume_Å3_per_atom": 22.55, "magnetic_order": "none", "dimensions_of_bonding": 3, "is_polar": false, "nearest_neighbours_Å": {"Al–Al": 2.75, "Sr–Al": 3.37, "Ba–Al": 3.4}, "neighbours": {"Ba": "18 Al (6 at 3.40 and 12 at 3.67 Å) and 2 Sr at 3.82 Å", "Sr": "12 Al (6 at 3.37, 3 at 3.41 and 3 at 3.47 Å), 3 Sr at 3.66 Å and 1 Ba at 3.82 Å", "Al1": "6 Al at 2.89 Å and 6 Sr at 3.47 Å [icosahedron]", "Al2": "6 Al (3 at 2.75 and 3 at 2.79 Å) and 3 Ba at 3.40 Å", "Al3": "7 Al at 2.75 to 3.01 Å, 3 Sr (2 at 3.37 and 1 at 3.41 Å) and 2 Ba at 3.67 Å [icosahedron]"}, "lowest_mixture_of_other_formulas": [{"formula": "BaAl4", "space_group": "I4/mmm", "share_of_atoms": 0.417, "formation_energy_eV_per_atom": -0.28, "structure_is_from": "the Materials Project"}, {"formula": "SrAl2", "space_group": "Imma", "share_of_atoms": 0.375, "formation_energy_eV_per_atom": -0.3, "structure_is_from": "the Materials Project"}, {"formula": "SrAl4", "space_group": "I4/mmm", "share_of_atoms": 0.208, "formation_energy_eV_per_atom": -0.26, "structure_is_from": "the Materials Project"}], "energy_above_that_mixture_meV_per_atom": 52}, "structure": {"cell": {"a": 5.896, "c": 26.973}, "sites": [["Ba", "3a", 0, 0, 0], ["Sr", "6c", 0, 0, 0.1418], ["Al", "3b", 0, 0, 0.5], ["Al", "6c", 0, 0, 0.3356], ["Al", "18h", 0.163, 0.837, 0.2523]], "relaxed_in": "r²SCAN", "before_relaxation": {"source": "a calculated one from the Alexandria database", "space_group": "R-3m", "cell": {"a": 5.955, "c": 26.783}, "sites": [["Ba", "3a", 0, 0, 0], ["Sr", "6c", 0, 0, 0.1413], ["Al", "3b", 0, 0, 0.5], ["Al", "6c", 0, 0, 0.336], ["Al", "18h", 0.1618, 0.8382, 0.2523]]}}, "notes_on_the_results": {"notes": ["No moments survive from a start with parallel spins."]}, "run_times": {"relaxation_and_ground_state": ["The learned potential PET-MAD, first guess at the structure, which DFT may not use (12 atoms): 8 s on 4 vCPUs (AMD EPYC).", "r²SCAN single point, 4 runs (12 atoms): from 9 s (32 k-points, spin-polarised) to 15 s (196 k-points, spin-polarised, light settings) on 4 vCPUs (AMD EPYC), summing to 43 s.", "r²SCAN relaxation (12 atoms, 196 k-points, 4 steps): 9 s on 16 vCPUs (AMD EPYC).", "r²SCAN single point with band energies (12 atoms, 196 k-points, bands at 98 k-points): 11 s on 16 vCPUs (AMD EPYC).", "Together these used 8.7 vCPU-minutes."]}}